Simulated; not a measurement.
{"formula": "Pd3CrS4", "space_group": "P-43m", "property": "magnetic ground state among collinear orders", "method": {"name": "r²SCAN", "program": "dft", "known_error": "On metals of V to Ni other than oxides and halides in our tests, it told rightly whether a magnet has a net moment or is an antiferromagnet in 82 of 96, made strong magnets' net moments 14% too large on average, and gave moments to 13 of 22 that have no magnetic order. Its competing phases and elements may have used any of our builds. Put on one zero, their energies agreed within 0.13 meV per atom in nine of ten, but about one magnetic run in fifty ended in another state."}, "structure": {"cell": {"a": 5.598}, "sites": [["Pd", "3c", 0, 0.5, 0.5], ["Cr", "1b", 0.5, 0.5, 0.5], ["S", "4e", 0.2751, 0.2751, 0.2751]], "relaxed_in": "r²SCAN", "starting_structure": "a calculated one from the Alexandria database"}, "values": {"magnetic_order": "none", "kind_of_order_is_decided_in_this_method": true, "net_moment_μB_per_formula_unit": 0.0}, "ground_state": {"method": "r²SCAN", "program": "dft", "energy_above_hull_meV_per_atom": 226}, "notes_on_the_results": {"notes": ["No lower state came from starting with parallel or opposed spins."]}}